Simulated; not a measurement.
{"formula": "CsK2ZnH5", "space_group": "I4/mcm", "property": "relaxed structure and formation energy", "method": {"name": "r²SCAN", "program": "dft", "known_error": "On compounds other than oxides and halides in our tests, it missed measured formation enthalpies by 0.06 eV per atom and volumes by 1.6% on average. Its competing phases and elements may have used any of our builds. Put on one zero, their energies agreed within 0.13 meV per atom in nine of ten, but about one magnetic run in fifty ended in another state."}, "notes": ["A learned potential took the relaxation's first steps, and DFT finished it. No distortion of lower symmetry was looked for, except any that an order of spins or orbitals brings, so the crystal may be unstable against one.", "The hull is built from a list of measured and predicted phases of these elements, in the same method. Most of those were relaxed by a learned potential and then loosely by DFT, which in a few left the potential's cell as it was.", "The formation energy leaves out zero-point energy, which matters with so much hydrogen.", "A label such as H1 counts that element's sites, in the structure's order.", "The formation energy is relative to bcc Cs, bcc K, hcp Zn and H₂ molecules.", "Our list of phases has no other structure of this formula, so none was compared.", "The gap in r²SCAN is typically 20 to 30% too narrow, by our tests."], "values": {"formation_energy_eV_per_atom": -0.312, "energy_above_hull_meV_per_atom": 14, "cohesive_energy_eV_per_atom": 2.04, "band_gap_eV": 3.35, "gap_is_direct": false, "least_direct_gap_eV": 3.37, "density_g_per_cm3": 2.71, "volume_Å3_per_atom": 19.18, "magnetic_order": "none", "dimensions_of_bonding": 3, "is_polar": false, "nearest_neighbours_Å": {"Zn–H": 1.66, "K–H": 2.83, "Cs–H": 2.91}, "neighbours": {"Cs": "10 H (2 at 2.91 and 8 at 3.23 Å)", "K": "8 H (2 at 2.83, 2 at 2.90 and 4 at 3.01 Å)", "Zn": "4 H at 1.66 Å [ZnH₄ tetrahedron, angles 104 to 112°]", "H1": "4 K at 2.83 Å and 2 Cs at 2.91 Å", "H2": "1 Zn at 1.66 Å, 3 K (1 at 2.90 and 2 at 3.01 Å) and 2 Cs at 3.23 Å"}, "shortest_distances_of_other_pairs_Å": {"K–Zn": 3.5, "Cs–Zn": 3.85, "K–K": 3.88}, "lowest_mixture_of_other_formulas": [{"formula": "K3ZnH5", "space_group": "I4/mcm", "share_of_atoms": 0.5, "formation_energy_eV_per_atom": -0.32, "structure_is_from": "the Materials Project"}, {"formula": "Cs2ZnH4", "space_group": "Pnma", "share_of_atoms": 0.389, "formation_energy_eV_per_atom": -0.343, "structure_is_from": "the Materials Project"}, {"formula": "KH", "space_group": "Fm-3m", "share_of_atoms": 0.111, "formation_energy_eV_per_atom": -0.292, "structure_is_from": "the Materials Project"}], "energy_above_that_mixture_meV_per_atom": 14}, "structure": {"cell": {"a": 7.695, "c": 11.66}, "sites": [["Cs", "4a", 0, 0, 0.25], ["K", "8h", 0.1782, 0.6782, 0], ["Zn", "4b", 0, 0.5, 0.25], ["H", "4c", 0, 0, 0], ["H", "16l", 0.1202, 0.6202, 0.3371]], "relaxed_in": "r²SCAN", "before_relaxation": {"source": "a calculated one from the Alexandria database", "space_group": "I4/mcm", "cell": {"a": 7.7, "c": 11.716}, "sites": [["Cs", "4a", 0, 0, 0.25], ["K", "8h", 0.1787, 0.6787, 0], ["Zn", "4b", 0, 0.5, 0.25], ["H", "4c", 0, 0, 0], ["H", "16l", 0.1214, 0.6214, 0.3378]]}}, "notes_on_the_results": {"notes": ["No moments survive from a start with parallel spins.", "The band gap is indirect, from Γ to a point near k = (0.26, 0, 0). At their nearest, the two edges' k-points lie 0.21 Å⁻¹ apart. The least direct gap lies at Γ. Here k is in the reciprocal axes of the conventional cell."]}, "run_times": {"relaxation_and_ground_state": ["The learned potential PET-MAD, first guess at the structure, which DFT may not use (18 atoms): 16 s on 4 vCPUs (AMD EPYC).", "r²SCAN single point, 2 runs (18 atoms): 7 s (3×3×3 k-mesh, spin-polarised) and 12 s (5×5×5 k-mesh) on 4 vCPUs.", "r²SCAN relaxation (18 atoms, 3×3×3 k-mesh, 5 steps): 21 s on 4 vCPUs (Intel Xeon).", "r²SCAN single point with band energies, 3 runs (18 atoms, 3×3×3 k-mesh): from 7 s (bands at 11 k-points) to 21 s (bands at 28 k-points) on 4 vCPUs (Intel Xeon), summing to 37 s.", "Together these used 6.2 vCPU-minutes."]}}